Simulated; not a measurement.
{"formula": "CaYNi4Si4", "space_group": "P4/mmm", "property": "Bader charges", "method": {"name": "r²SCAN, with Bader's analysis of the density", "program": "our DFT code", "known_error": "In our tests on over 100 crystals, our DFT code's and VASP's mean charges of an element differed by 0.01 e in the median, and by about 0.3 e at most, in perchlorates, where our DFT code's match a calculation with all the electrons."}, "notes": ["Sites are numbered by element in the order of the structure's list, and are given only where an element's atoms differ by 0.05 e or more.", "A Bader charge is not an oxidation state: in a salt it's usually smaller, and in an alloy it also counts how the atoms share the space.", "Our own script averages the atoms' charges, and gives any maximum of the density on a bond between two like atoms of a non-metal or metalloid to those atoms.", "Electrons between the atoms, as in an electride, count as an atom's unless the density has a maximum there."], "values": {"mean_charges_e": {"Ca": 1.38, "Y": 1.73, "Ni": -0.59, "Si": -0.19}, "charges_of_unlike_sites_e": {"Si1": -0.25, "Si2": -0.13}, "mean_basin_volumes_Å3": {"Ca": 12.4, "Y": 14.3, "Ni": 14.3, "Si": 16.3}}, "structure": {"cell": {"a": 3.952, "c": 9.564}, "sites": [["Ca", "1a", 0, 0, 0], ["Y", "1d", 0.5, 0.5, 0.5], ["Ni", "4i", 0, 0.5, 0.2518], ["Si", "2g", 0, 0, 0.373], ["Si", "2h", 0.5, 0.5, 0.1317]], "relaxed_in": "r²SCAN", "starting_structure": "a calculated one, made by putting other elements into a structure from the Materials Project or the Crystallography Open Database and relaxing it with the learned potential PET-OMat"}, "ground_state": {"method": "r²SCAN", "program": "our DFT code", "energy_above_hull_meV_per_atom": 2, "magnetic_order": "none"}, "run_times": {"this_property": ["Our DFT code, r²SCAN single point with Bader charges (10 atoms, 588 k-points): 22 s on 4 vCPUs (AMD EPYC)."]}}